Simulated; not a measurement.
{"property": "capture of carriers at a defect's level", "host": "silicon", "formula": "Si", "space_group": "Fd-3m", "defect": "Cd on a site of Si", "symbol": "Cd_Si", "level": "(0/-1)", "series": ["Capture at the levels of Cd_Si in silicon", "Capture at the (0/-1) level of Cd_Si in silicon, alone and with a neighbouring defect", "Capture at the (0/-1) level of defects on a site of Si in silicon", "Capture at the (0/-1) level of Cd on a group-IV site, in several hosts"], "method": "Every value is calculated by DFT, and not measured, in our plane-wave PAW DFT code. Each is under its method's name: the screened hybrid HSE06; DD-r²SCAN, which is r²SCAN with a share of 1/ε∞ = 0.089 of unscreened exact exchange; the middle-range hybrid HISS; or plain r²SCAN, whose gap is too narrow. The cell has 216 sites, on r²SCAN's lattice, with a shifted 2×2×2 k-mesh and smooth cutoffs centred on 300 eV (HSE06 and HISS) and 390 eV (DD-r²SCAN and r²SCAN). Each charge's start came from a search of many sites, shapes and spins in r²SCAN and HSE06. HSE06 relaxed those starts. To find two states that a downhill path joins, one charge's structure is then given the other charge and relaxed. Each method relaxed both states at those spins, and followed each along the line through the minima, with closed shells kept unpolarised. Lower electronic states were searched for at both minima's structures, and not at the other points. The points take a looser SCF tolerance than the default, which moved a test's energy by under 0.2 meV. Where the carrier leaves its orbital on the defect, the difference of the two curves is extended as a straight line. Levels have Kumagai and Oba's correction (Phys. Rev. B 89, 195205), and count from that method's own band edges. Cross-sections follow Alkauskas, Yan and Van de Walle (Phys. Rev. B 90, 075202), on each method's anharmonic curves. All take HSE06's electron–phonon coupling with the bands within 26 meV of the edge, uncorrected for the cell's charge, and a point charge's Sommerfeld factor at HSE06's harmonic mean mass. That analysis is by our own code. There is no spin–orbit coupling, dispersion term, vibrational entropy or narrowing of the gap by vibrations.", "lab_check": {"result": "This kind missed most of the marks that were set before it was compared with measurements. Only its levels passed. The figures are HSE06's, mostly for Si, Ge and GaN, and no gate oxide or silicon nitride was checked.", "levels": "Passed in HSE06 and DD-r²SCAN, and missed in the other two. 55 of 57 were found, and missed by 0.13 eV on average (10% of the gap), and by up to 0.67. DD-r²SCAN's missed by 0.13, HISS's by 0.18 and r²SCAN's by 0.28. Differences within a host missed by 0.14 eV, which is 90% of their mean size, though those over 0.2 eV had the right sign in 93% of pairs. The only three in oxides (Ga₂O₃ and ZnO) were all about 0.4 eV too shallow (34 to 71% of their depth). HSE06's gaps of GaN and AlN are 8% too narrow, and the other hybrids' 5 to 16% too wide. Oxides' gaps may be further off.", "relaxation_energies": "Missed. 20 were too large by 0.17 eV on average (53% of the measured mean), as an offset and not a factor, and the other hybrids' were larger still. In GaN about 0.07 eV of that comes from how the measured ones are defined. Changes within a host were good to 28%, and those over 0.1 eV had the right sign in 96% of pairs. Ten phonon energies were 37% too low, largely as they leave out the ions beyond the cell.", "light": "Missed. All 16 energies were too low, by 0.45 eV on average (17%; DD-r²SCAN's missed by 12% and HISS's by 11%) and by up to 1.3 in ZnO, though changes over 0.2 eV within a host all had the right sign. Ten widths in GaN were within 11% on average, but their order was unreliable.", "cross_sections": "Missed badly. 30 of 44 got a value. The 16 that release under three times their relaxation energy were off by a median factor of 10, and by up to 10⁵. The other 14 were off by a median factor of about 6,000, and by up to 10¹⁰ or more, nearly all too low, as were all 7 at attractive centres.", "barriers": "Missed. The cross-sections' own had a value for only 11, which missed by 0.02 eV on average, or as much as their size. Of the 16 classical barriers on the curves, 8 were under 0.1 eV, and the rest were 0.12 to 2.3 eV. So a high barrier or a small cross-section here doesn't show that the real capture is slow."}, "known_error": "A random sample, of 69 levels of 25 defects, was repeated in HSE06 in a cell about twice as large, at one k-point. In gaps over 2 eV the levels moved by 0.3% of the gap on average, the relaxation energies by 1.5% of their mean and the barriers by 5% of theirs. In narrower gaps those were 1.3%, 7% and 27%, the last mostly in a few cases. Cross-sections typically moved under twofold, but at worst by over 10⁵ (in Ge). By the later, fuller set of those repeats, about one in nine distances between the minima, and one in seven Huang–Rhys factors, moved by 10% or more. Searching 26 crossings in all coordinates changed their barriers by about 20% of their mean, and lowered 5 by over 0.1 eV. In a small cell, VASP's HSE06 repeated 172 sums of the two relaxation energies to 0.3% of their mean in the wider gaps, and to 0.5% in the narrower. In one more it ended in another electronic state, and was 55% higher. A barrier that rests on an extended curve is rough. Searching 47 defects again, with three times the random moves, found a state that was over 0.1 eV lower at 5 of their 154 stable charges (3%), all in oxides.", "definitions": "Q is the mass-weighted distance along the straight line from the higher charge's minimum (x = 0) to the lower's (x = 1). A charge's relaxation energy is its energy at the other's structure above its own minimum. Its phonon energy is from the cell's curvature along Q about that minimum, and its Huang–Rhys factor counts the phonons in its relaxation. A barrier on the curves is the least classical energy at which the two states meet, with the carrier at its band's edge. Tunnelling or a crossing off the line can make a real activation energy far lower, and a repulsive centre's field adds to it. Marcus's is (released − λ)²/4λ, for the mean relaxation energy λ, where the two are within twofold. A capture is inverted if it releases more than the final charge's relaxation energy. Light's energies are vertical ones, between the level and that band's edge. They're given where they lie in the gap and both charges keep the carrier on the defect, and don't show that it glows. A width is at half height, for a Gaussian. It takes one vibration along the line for all those in the cell, and so is narrower than they would give wherever soft and stiff ones both take part. A cross-section is for direct capture by many phonons alone, into one final structure, and is the coefficient over √(3kT/m), with the density-of-states mass. It leaves out capture through excited or hydrogen-like states, other vibrations, Auger capture and light, so a real one can be far larger. The carrier is taken to be in its band, though many oxides trap holes by themselves. A host's atom between the sites, with an empty site beside it, has sometimes just swung aside by about 1 Å, with its bonds whole. A small v is a vacancy.", "notes_with_values_in_HSE06_unless_they_name_another_method": ["Some of these results are doubtful; see the notes after them."], "band_gap_eV": {"HSE06": 1.14, "DD-r²SCAN": 1.15, "HISS": 1.42, "r²SCAN": 0.77}, "level_above_valence_band_eV": {"HSE06": 0.48, "DD-r²SCAN": 0.47, "HISS": 0.62, "r²SCAN": 0.34}, "distance_between_the_minima_u½Å": {"HSE06": 1.63, "DD-r²SCAN": 1.57, "HISS": 1.7, "r²SCAN": 1.29}, "longest_move_of_an_atom_Å": {"HSE06": 0.09, "DD-r²SCAN": 0.08, "HISS": 0.1, "r²SCAN": 0.07}, "states": [{"charge": 0, "net_spin_μB": 2, "structure_in_HSE06": "One Cd lies on a 4-fold site of Si, with 4 Si at 2.47 to 2.58 Å.", "relaxation_energy_eV": {"HSE06": 0.11, "DD-r²SCAN": 0.1, "HISS": 0.14, "r²SCAN": 0.07}, "phonon_energy_meV": {"HSE06": 19, "DD-r²SCAN": 18, "HISS": 19, "r²SCAN": 17}, "Huang_Rhys_factor": {"HSE06": 6.1, "DD-r²SCAN": 5.6, "HISS": 7.5, "r²SCAN": 3.9}}, {"charge": -1, "net_spin_μB": 1, "structure_in_HSE06": "One Cd lies on a 4-fold site of Si, with 4 Si at 2.48 to 2.62 Å.", "relaxation_energy_eV": {"HSE06": 0.13, "DD-r²SCAN": 0.13, "HISS": 0.17, "r²SCAN": 0.06}, "phonon_energy_meV": {"HSE06": 22, "DD-r²SCAN": 22, "HISS": 23, "r²SCAN": 21}, "Huang_Rhys_factor": {"HSE06": 6.2, "DD-r²SCAN": 5.8, "HISS": 7.4, "r²SCAN": 2.7}}], "electron_capture": {"reaction": "Cd_Si(0) + e⁻ → Cd_Si(-1)", "centre": "neutral", "energy_released_eV": {"HSE06": 0.66, "DD-r²SCAN": 0.67, "HISS": 0.79, "r²SCAN": 0.43}, "barrier_rests_on_an_extended_curve_in": "HSE06, DD-r²SCAN, HISS and r²SCAN", "barrier_on_the_curves_eV": {"HSE06": "0.5 to 0.8, by where the extension begins", "DD-r²SCAN": "0.6 to 0.9, by where the extension begins", "HISS": 0.47, "r²SCAN": "0.6 to over 2.5, by where the extension begins"}, "Marcus's_barrier_eV": {"HSE06": 0.59, "DD-r²SCAN": 0.69, "HISS": 0.64, "r²SCAN": 0.56}, "emitted_light_eV": {"HSE06": 0.53, "DD-r²SCAN": 0.55, "HISS": 0.62, "r²SCAN": 0.38}, "its_width_at_0_K_eV": {"HISS": 0.15}, "absorbed_light_that_frees_the_carrier_eV": {"HSE06": 0.77, "DD-r²SCAN": 0.77, "HISS": 0.94, "r²SCAN": 0.5}, "direct_multiphonon_cross_section_at_300_K_cm²": {"HISS": 4e-22}, "in_HSE06": {"coupling_eV_per_u½Å": 0.0025, "coupling_taken_at": "Cd_Si(-1)", "Sommerfeld_factor_at_300_K": 1.0}}, "hole_capture": {"reaction": "Cd_Si(-1) + h⁺ → Cd_Si(0)", "centre": "attractive", "energy_released_eV": {"HSE06": 0.48, "DD-r²SCAN": 0.47, "HISS": 0.62, "r²SCAN": 0.34}, "barrier_rests_on_an_extended_curve_in": "HSE06, DD-r²SCAN, HISS and r²SCAN", "barrier_on_the_curves_eV": {"HSE06": 0.42, "DD-r²SCAN": 0.52, "HISS": 0.5, "r²SCAN": 0.79}, "Marcus's_barrier_eV": {"HSE06": 0.26, "DD-r²SCAN": 0.29, "HISS": 0.34, "r²SCAN": 0.33}, "emitted_light_eV": {"HSE06": 0.36, "DD-r²SCAN": 0.37, "HISS": 0.48, "r²SCAN": 0.28}, "its_width_at_0_K_eV": {"HSE06": 0.1, "DD-r²SCAN": 0.09, "HISS": 0.13, "r²SCAN": 0.07}, "absorbed_light_that_frees_the_carrier_eV": {"HSE06": 0.61, "DD-r²SCAN": 0.6, "HISS": 0.8, "r²SCAN": 0.4}, "doubts_on_the_cross_section": "In HSE06 the capture releases over three times its relaxation energy, where one vibration gives far too little, and other routes usually take over. The coupling is that of one of several orbitals of nearly the same energy, so the carrier's own may differ. An attractive centre often captures much faster through its hydrogen-like states.", "direct_multiphonon_cross_section_at_300_K_cm²": {"HSE06": 5.2e-18, "DD-r²SCAN": 1e-18, "HISS": 6e-19, "r²SCAN": 2e-19}, "its_range_among_the_hybrids_in_decades": 0.9, "in_HSE06": {"coupling_eV_per_u½Å": 0.027, "coupling_taken_at": "Cd_Si(-1)", "Sommerfeld_factor_at_300_K": 6.9, "coefficient_at_300_K_cm³_per_s": 8.1e-11, "cross_section_cm²": {"150 K": 2.4e-19, "450 K": 4e-17}, "its_activation_energy_near_300_K_eV": 0.13}}, "agreement_between_methods": {"the_level_lies": {"in the gap's lower half": "HSE06, DD-r²SCAN, HISS and r²SCAN"}, "the_electron's_capture_is": {"inverted": "HSE06, DD-r²SCAN, HISS and r²SCAN"}, "the_hole's_capture_is": {"inverted": "HSE06, DD-r²SCAN, HISS and r²SCAN"}, "range_of_λ_among_the_hybrids_as_percent_of_its_mean": 34}, "atoms_in_HSE06": {"orbital_that_takes_the_carrier": "By Löwdin's projections at x = 0.5 and one k-point, which can make like atoms differ, it has 27% on Si3 (mostly p), 21% on Si2 (mostly p) and 5% on Cd1 (mostly p), and 10% on the half of the atoms that is furthest from the defect.", "bonds_and_near_distances_that_change_most_Å_from_0_to_-1": ["Si3–Cd1 2.579 → 2.483", "Si2–Cd1 2.576 → 2.483", "Si4–Cd1 2.580 → 2.619", "Si6–Si8 2.362 → 2.335", "Si7–Si5 2.362 → 2.335", "Si5–Si2 2.341 → 2.317"], "columns": "atom | place at x = 0, in Å from the defect's middle | move to x = 1, in Å | moments at x = 0 and 1, in μB", "nearest_atoms": ["Cd1 | 0.00 0.00 0.00 | 0.00 0.00 0.09 | 0.29 0.15", "Si1 | 1.42 1.43 -1.43 | -0.04 -0.05 -0.02 | 0.02 0.03", "Si2 | 1.38 -1.54 1.54 | 0.00 0.00 -0.07 | 0.24 0.03", "Si3 | -1.54 1.39 1.54 | 0.00 -0.01 -0.07 | 0.24 0.03", "Si4 | -1.54 -1.54 -1.39 | 0.03 0.03 -0.04 | 0.24 0.29", "Si5 | 2.69 -2.77 0.04 | 0.03 -0.03 0.03 | 0.04 0.00", "Si6 | -2.78 2.69 0.04 | -0.03 0.03 0.03 | 0.04 0.00", "Si7 | 4.04 -4.14 1.40 | 0.03 -0.03 0.00 | 0.03 0.00", "Si8 | -4.14 4.05 1.40 | -0.03 0.03 0.00 | 0.03 0.00"]}, "curves_in_HSE06": {"columns": "x | Q in u½Å | the cell's energy in eV above its own minimum, of Cd_Si(0) | of Cd_Si(-1). Brackets mark a point that the curve leaves out, as one charge's electrons are changing their state there or before it, and a dash one that wasn't obtained.", "points": ["-4.73 | -7.71 | 2.579 | –", "-3.45 | -5.63 | 1.391 | –", "-2.29 | -3.74 | 0.609 | –", "-1.12 | -1.83 | 0.142 | (0.358)", "0.00 | 0.00 | 0.000 | (0.133)", "0.25 | 0.41 | 0.007 | 0.078", "0.50 | 0.82 | 0.028 | 0.036", "0.75 | 1.22 | 0.064 | 0.009", "1.00 | 1.63 | 0.113 | 0.000", "1.99 | 3.25 | (0.315) | 0.152", "2.95 | 4.81 | – | 0.610", "3.93 | 6.40 | – | 1.401", "4.97 | 8.10 | – | 2.591"]}, "host_crystal": {"primitive_cell_Å": ["0.0000 2.7221 -2.7221", "-2.7221 -2.7221 0.0000", "0.0000 2.7221 2.7221"], "supercell_matrix": [[-3, -6, -3], [-3, 0, 3], [-3, 0, -3]], "nearest_image_Å": 16.3, "means_over_directions_in_HSE06": {"optical_permittivity": 11.22, "static_permittivity": 11.2}, "masses_of_one_band_and_valley_in_HSE06": {"electron": {"density_of_states": 0.32, "harmonic_mean": 0.26}, "hole": {"density_of_states": 0.57, "harmonic_mean": 0.22}}}, "notes_on_the_results": {"notes_with_values_in_HSE06_unless_they_name_another_method": ["Cd_Si(0) has parallel spins that are shared among several atoms, which a hybrid's single determinant may favour too much.", "In HSE06, DD-r²SCAN and r²SCAN the range of the electron's barrier includes an extension from a point at which two orbitals seem to mix, which tends to be too high.", "In HSE06 and DD-r²SCAN the carrier changes its orbital on the defect between the minima. The curves keep to one orbital, so barriers beyond that change are less sure.", "In r²SCAN the curves leave out one or more points at or between the minima, from where the energy or slope breaks from their trend, so barriers beyond that are less sure."]}, "run_times": ["HSE06 relaxation and search for lower electronic states in our DFT code, 3 runs (216 atoms): 40 to 57 s each on one H100.", "HSE06 in our DFT code: both charges' relaxations, the points of both curves, and the searches for lower electronic states (216 atoms): 348 s on one H100.", "HSE06 relaxation of the perfect supercell, and band edges in the primitive cell, in our DFT code (216 atoms): 23 s on one H200.", "HSE06 electron–phonon couplings with the band edges in our DFT code (216 atoms): 334 s on one H100.", "DD-r²SCAN in our DFT code: both charges' relaxations, the points of both curves, and the searches for lower electronic states (216 atoms): 639 s on one H100.", "DD-r²SCAN relaxation of the perfect supercell, and band edges in the primitive cell, in our DFT code (216 atoms): 20 s on one H200.", "HISS in our DFT code: both charges' relaxations, the points of both curves, and the searches for lower electronic states (216 atoms): 379 s on one H100.", "HISS relaxation of the perfect supercell, and band edges in the primitive cell, in our DFT code (216 atoms): 29 s on one H100.", "r²SCAN in our DFT code: both charges' relaxations, the points of both curves, and the searches for lower electronic states (216 atoms): 2,700 s on 32 vCPUs (AMD EPYC).", "r²SCAN relaxation of the perfect supercell, and band edges in the primitive cell, in our DFT code (216 atoms): 44 s on 32 vCPUs (AMD EPYC)."]}